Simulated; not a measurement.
{"formula": "Ag4HgGe2S7", "space_group": "Cc", "property": "Seebeck coefficient against doping and temperature", "of": {"carriers": "holes"}, "method": {"name": "Boltzmann equation at a constant relaxation time, on HSE06's bands with spin–orbit coupling, as our own script fitted them to its levels and r²SCAN's", "program": "The DFT code and BoltzTraP2 26.3.1", "known_error": "In our tests on 16 doped crystals with gaps under 1 eV in r²SCAN, it missed 66 measured coefficients by 20 μV/K in the median, and nine in ten by under 70. Our checks add no k-points between the lines that a note describes, so a value can occasionally be off by several times what they show, above all where many bands cross near an edge, as in a supercell."}, "notes": ["Each mass is that of one parabolic band with as many holes and the same conductivity or Seebeck coefficient.", "The values without an axis are for grains of all orientations side by side. In so low a symmetry the axes are the conductivity's principal ones, which are found anew at each doping and temperature.", "While one sign of carrier conducts, the coefficient depends on how the relaxation time changes with energy, and not on its length. The second set of values has scattering in proportion to the density of states, which in doped crystals missed measurements by more, nearly always falling short, and sometimes had the wrong sign.", "The highest power factor is sought among the dopings of 10¹⁷ to 10²¹ per cm³ that give the coefficient the carriers' own sign, and leave the Fermi level within 0.5 eV of the gap.", "Doping only moves the Fermi level in the static crystal's bands, which is crude at 10²¹ per cm³. Phonon drag and polarons are left out, and whether the crystal can be so doped or so heated isn't calculated.", "The remaining notes are on the crystal's structure and ground state.", "r²SCAN puts Cu's and Ag's filled d levels too high, so such a compound's gap is typically 0.6 to 1.1 eV too narrow, and can close."], "structure": {"cell": {"a": 17.621, "b": 6.818, "c": 10.585, "beta": 92.79}, "sites": [["Ag", "4a", 0, 0.1067, 0], ["Ag", "4a", 0.0644, 0.2815, 0.3645], ["Ag", "4a", 0.2144, 0.3136, 0.0716], ["Ag", "4a", 0.2775, 0.1711, 0.4555], ["Hg", "4a", 0.4293, 0.1648, 0.186], ["Ge", "4a", 0.1385, 0.179, 0.7119], ["Ge", "4a", 0.3487, 0.3291, 0.7844], ["S", "4a", 0.0495, 0.3299, 0.8215], ["S", "4a", 0.1074, 0.1254, 0.1683], ["S", "4a", 0.1638, 0.3384, 0.5404], ["S", "4a", 0.2439, 0.1703, 0.8556], ["S", "4a", 0.3147, 0.3594, 0.2522], ["S", "4a", 0.3902, 0.1855, 0.6122], ["S", "4a", 0.4342, 0.2882, 0.9418]], "relaxed_in": "r²SCAN", "starting_structure": "a calculated one from the Materials Project"}, "values": {"net_doping_per_cm3": [1e+18, 1e+19, 1e+20, 1e+21], "seebeck_coefficient_microvolt_per_K": {"300 K": [587, 389, 196, 45], "600 K": [668, 470, 273, 94], "900 K": [717, 519, 322, 133]}, "seebeck_coefficient_with_scattering_by_density_of_states_microvolt_per_K": {"300 K": [542, 344, 151, -21], "600 K": [616, 417, 220, 32], "900 K": [656, 467, 269, 76]}, "seebeck_coefficient_by_axis_microvolt_per_K": {"best conducting": {"300 K": [571, 373, 177, 62], "600 K": [678, 480, 284, 100], "900 K": [721, 522, 325, 131]}, "second": {"300 K": [594, 396, 205, 18], "600 K": [648, 450, 254, 82], "900 K": [705, 507, 310, 128]}, "third": {"300 K": [636, 438, 242, 40], "600 K": [693, 494, 296, 104], "900 K": [737, 539, 342, 151]}}, "conductivity_over_relaxation_time_1e18_per_ohm_m_s": {"300 K": [0.019, 0.19, 1.8, 10], "600 K": [0.012, 0.12, 1.1, 7.5], "900 K": [0.0077, 0.077, 0.74, 5.6]}, "conductivity_over_relaxation_time_by_axis_1e18_per_ohm_m_s": {"best conducting": {"300 K": [0.027, 0.27, 2.5, 16], "600 K": [0.017, 0.17, 1.6, 11], "900 K": [0.011, 0.11, 1.1, 8.3]}, "second": {"300 K": [0.025, 0.25, 2.4, 9.5], "600 K": [0.015, 0.14, 1.4, 7.6], "900 K": [0.0087, 0.087, 0.83, 5.8]}, "third": {"300 K": [0.0055, 0.056, 0.59, 4.8], "600 K": [0.0046, 0.046, 0.45, 3.4], "900 K": [0.0033, 0.033, 0.32, 2.6]}}, "undoped_seebeck_coefficient_microvolt_per_K": {"900 K": -804}, "undoped_seebeck_coefficient_with_scattering_by_density_of_states_microvolt_per_K": {"900 K": -875}, "undoped_seebeck_coefficient_by_axis_microvolt_per_K": {"best conducting": {"900 K": -847}, "second": {"900 K": -774}, "third": {"900 K": -780}}, "undoped_conductivity_over_relaxation_time_1e18_per_ohm_m_s": {"900 K": 0.00034}, "undoped_conductivity_over_relaxation_time_by_axis_1e18_per_ohm_m_s": {"best conducting": {"900 K": 0.0004}, "second": {"900 K": 0.00031}, "third": {"900 K": 0.00031}}, "undoped_carriers_of_each_sign_per_cm3": {"900 K": 2800000000000000.0}, "fermi_level_below_the_valence_band_top_eV": {"300 K": [-0.12, -0.06, 0.01, 0.12], "600 K": [-0.3, -0.18, -0.06, 0.09], "900 K": [-0.51, -0.33, -0.15, 0.05]}, "conductivity_mass_in_electron_masses": {"300 K": [1.5, 1.5, 1.6, 2.8], "600 K": [2.4, 2.4, 2.5, 3.8], "900 K": [3.7, 3.7, 3.8, 5.1]}, "seebeck_mass_in_electron_masses": {"300 K": [2.1, 2.1, 2.0, 1.5], "600 K": [1.9, 1.9, 1.9, 1.7], "900 K": [1.9, 1.9, 1.9, 1.7]}, "highest_power_factor_over_relaxation_time_1e10_W_per_m_K2_s": {"300 K": 7.1, "600 K": 10, "900 K": 11}, "doping_at_that_power_factor_per_cm3": {"300 K": 1e+20, "600 K": 3e+20, "900 K": 5e+20}, "seebeck_coefficient_at_that_power_factor_microvolt_per_K": {"300 K": 169, "600 K": 185, "900 K": 191}, "gap_of_these_bands_eV": 1.62}, "ground_state": {"method": "r²SCAN", "program": "dft", "energy_above_hull_meV_per_atom": 3, "magnetic_order": "none"}, "notes_on_the_results": {"notes": ["The bands are r²SCAN's, corrected by a fit to HSE06's own levels at 34 k-points. Near the edges the fit misses a point that is left out of it by about 3 meV, on average.", "The bands have a gap of 1.62 eV.", "Within 0.3 eV of their top, the valence bands have maxima at a point near k = (0.02, 0.55, 0) (2 valleys, in one spin–orbit branch), at the zone-boundary point k = (0.5, 0.5, 0) (one valley, in one spin–orbit branch, 0.01 eV lower), at Γ (one valley, 0.05 eV lower), at Γ (one valley, 0.15 eV lower) and further off at other points. Here k is in the reciprocal axes of the conventional cell. Valleys with a barrier of under 15 meV between them count as one. Where the coupling parts the spins, a valley that is named for a point may lie beside it. Where two bands cross, the interpolation can make the crossing look like a valley.", "The sums count the calculated bands' states within 1.2 eV of the band edges, with BoltzTraP2's limit on the Fermi function's argument (fd._FD_XMAX) set to 60. For the second set, our script finds the mean squared velocity at each energy in bins of 0.005 meV, on up to eight randomly shifted k-meshes.", "BoltzTraP2 interpolated the bands from 306 k-points that symmetry leaves distinct, and misses further points near the edges by about 2 meV. The crystal's lattice planes lie up to 10.6 Å apart, so each k-point near a band edge was put on a line of 12 across the zone, at right angles to those planes. As a check, the sums were repeated with lines of half as many, and with a Fourier series that is smoother from one line to the next, each time with other random shifts. That changes the given tables of Seebeck coefficients and conductivities by 2% or less, with a coefficient's size taken as at least 86 μV/K and at most 500.", "The undoped values hang on the gap, and the coefficient above all on the assumption that electrons and holes have the same relaxation time. At 900 K they hold only for a perfect crystal, since a real one's defects can outnumber so few carriers. At 300 and 600 K so few carriers cross the gap that they aren't given."]}, "run_times": {"this_property": ["r²SCAN+SOC single point with band energies, 8 runs (28 atoms, 30 k-points): from 53 s (bands at 5 k-points) to 2.9 min (bands at 45 k-points) on 16 vCPUs (AMD EPYC), summing to 12 min.", "Gaussian-process model of a hybrid's correction to the bands, 3 runs: 1 to 2 s each on 4 vCPUs (AMD EPYC), summing to 4 s.", "HSE06+SOC single point with band energies, 5 runs (28 atoms, 9 k-points, bands at 6 k-points, light settings): 5.3 to 6.6 min each on 32 vCPUs (AMD EPYC), summing to 29 min.", "r²SCAN+SOC single point with band energies, 5 runs (28 atoms, 30 k-points): from 2.9 min to 9.2 min (both of those: bands at 44 k-points) on 16 vCPUs (Intel Xeon), summing to 26 min.", "BoltzTraP2, band interpolation and Boltzmann transport, 3 runs (28 atoms): from 16 s to 16 s (both of those: 30 bands, 306 irreducible k-points) on 4 vCPUs (AMD EPYC), summing to 48 s.", "BoltzTraP2, band interpolation and search for valleys (28 atoms, 30 bands, 95 irreducible k-points): 3 s on 4 vCPUs (AMD EPYC).", "Together these used 26 vCPU-hours."]}}